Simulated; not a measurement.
{"fragment": "Si", "formula": "Si", "face": "CoSi₂(110)", "about": "Part of a network of reactions for the thermal atomic layer deposition of CoSi2 on itself. The slab was cut from the crystal at rev-vdW-DF2's lattice (a = 5.349 Å), and is 7.6 Å thick, with its lowest 60% of atoms held and Co and Si outermost. In rev-vdW-DF2 its surface energy is 16% above that of the lowest face that was tried, (111), at chemical potentials midway between those of the film's equilibria with its two neighbouring solids. In rev-vdW-DF2's tests of this slab with Cl, CO and an adatom, a finer k-mesh than the energies' moved an energy of adsorption by up to 0.03 eV (1.8%), a wider cell (where the site was the same) by 0.02 eV (1.3%), and more held layers by 0.03 eV (1.8%), where the percentages are of those energies' mean size.", "method": "Plane-wave PAW DFT. rev-vdW-DF2 made the structures and vibrations, from starts that learned potentials proposed, and r²SCAN+rVV10, optB88-vdW and RPBE are single points on those structures. optB88-vdW is close kin to rev-vdW-DF2, so their agreement shows little, and RPBE has no dispersion, so it binds large fragments too weakly. A star marks what is adsorbed. Each fragment is alone in its cell on a clean face, where a film that grows is crowded and rough. Energies are electronic, with no zero-point energy unless they say so. The slab is Co30Si60, with its lowest 54 atoms held, in a cell of 1.21 nm² by 22.5 Å, with a dipole correction. Its k-mesh is 2×2 shifted for structures and 3×3 shifted for energies, which are extrapolated from a Gaussian smearing of 0.2 eV. Each energy had a search for lower electronic states. rev-vdW-DF2's also tested for a magnet, and the other methods have spin only where it found one. Free molecules and solids were relaxed in rev-vdW-DF2 too, in cells and meshes of their own, and each method has one cutoff for them and the slab. Atoms count as bonded within 1.22 times the sum of their covalent radii plus 0.1 Å, and hollows of different stacking aren't told apart. Wavenumbers are with the slab held still, so by the reduced mass the stretch of a bond to one of its atoms is too low, by up to about half where that atom is much the lighter.", "search": "The learned potential PET-MAD relaxed 32 starts, which were made by docking it at random sites. Another learned potential relaxed 48 more starts. DFT relaxed 5 of the proposed structures.", "known_errors": ["Against 9 binding energies of H, O and small molecules on Ru, Rh and Ir, derived from measurements, the mean absolute error was 0.33 eV (29% of the mean size) in rev-vdW-DF2, 0.49 (43%) in r²SCAN+rVV10, 0.33 (29%) in optB88-vdW and 0.29 (25%) in RPBE. In rev-vdW-DF2, all of them were too strong. RPBE's error is mostly that of NH₃ and two alkanes, which it binds too weakly or not at all. In rev-vdW-DF2, 7 differences between them of over 0.2 eV (0.61 on average) were 25% off, and 100% had the right sign. So rev-vdW-DF2 missed our pass mark (0.2 eV and 25%, with differences under 50% off and 85% right in sign). Trends between faces are barely tested. No measured case had a halogen, a precursor or a large ligand, or was on Mo or a compound.", "No measured case had B, Si, P, a bare cluster or a C–C scission, and the error in an energy of formation grows with each atom.", "A random 75 early fragments were searched again, about three times as hard and from another seed. In rev-vdW-DF2 that found a state over 0.1 eV lower (3% of a mean formation energy) in 6 of them, by at most 0.8 eV. The larger ones among them had had about 50 to 65 starts on PET-MAD, where later ones have 112."], "formation_energy_eV": {"reaction": "SiH4(g) → Si* + 2 H2(g)", "rev-vdW-DF2": -0.22, "r²SCAN+rVV10": -0.26, "optB88-vdW": -0.13, "RPBE": -0.07, "range": "0.19 eV, 112% of their mean size (0.13 eV without RPBE)", "signs": "agree"}, "in_rev-vdW-DF2": {"bonded": "Si to 2 Co and 2 Si", "bonds_to_the_slab_Å": {"Si1–Si(s)": [2.33, 2.33], "Si1–Co(s)": [2.51, 2.51]}, "bader_charge_e": 0.28, "work_function_eV": {"clean": 5.09, "with_it": 5.11}, "d_band_centre_of_the_bonded_atoms_when_clean_eV": -1.17, "largest_move_of_a_slab_atom_Å": 0.21, "wavenumbers_cm-1": "128 242 312", "poses_and_their_eV_above_it_on_the_structures_mesh": [["Si to 2 Co and 2 Si", 0.0], ["Si to 2 Co and 4 Si", 0.09]], "structure_Å": "Si1 0.00 0.00 1.76; Co(s) -0.62 1.74 0.06; Co(s) 0.62 -1.74 0.06; Si(s) 1.45 0.52 0.00; Si(s) -1.45 -0.51 0.00"}, "run_times": ["a search for a fragment's poses with the learned potential PET-MAD (91 atoms): 90 s on 16 vCPUs (Intel Xeon).", "relaxations with a learned potential, and not DFT (91 atoms): 5 s on one shared H100.", "rev-vdW-DF2 relaxation of a slab, 6 runs (90 to 91 atoms): 25 to 179 s each on 16 vCPUs (AMD EPYC, Intel Xeon).", "rev-vdW-DF2 single point on a slab, with a search for lower electronic states, 4 runs (90 to 91 atoms): 28 to 258 s each on 16 vCPUs (AMD EPYC).", "r²SCAN+rVV10 single point on a slab, with a search for lower electronic states, 2 runs (90 to 91 atoms): 94 to 234 s each on 16 vCPUs (AMD EPYC, Intel Xeon).", "optB88-vdW single point on a slab, with a search for lower electronic states, 2 runs (90 to 91 atoms): 46 to 48 s each on 16 vCPUs (AMD EPYC, Intel Xeon).", "RPBE single point on a slab, with a search for lower electronic states, 2 runs (90 to 91 atoms): 50 to 54 s each on 16 vCPUs (Intel Xeon).", "rev-vdW-DF2 force constants of an adsorbate by finite differences in the DFT code (91 atoms): 80 s on 16 vCPUs (AMD EPYC)."]}